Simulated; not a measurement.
{"formula": "Fe6Pd12Zn", "space_group": "R-3", "property": "magnetic ground state among collinear orders", "method": {"name": "r²SCAN", "program": "dft", "known_error": "On metals of V to Ni other than oxides and halides in our tests, it told rightly whether a magnet has a net moment or is an antiferromagnet in 82 of 96, made strong magnets' net moments 14% too large on average, and gave moments to 13 of 22 that have no magnetic order. Its competing phases and elements may have used any of our builds. Put on one zero, their energies agreed within 0.13 meV per atom in nine of ten, but about one magnetic run in fifty ended in another state."}, "notes": ["The moments are spins alone, and a site's is that within a sphere whose radius is about 0.4 of its atom's shortest bond.", "A label such as Pd1 counts that element's sites, in the structure's order.", "Moments that are too large can reverse the polarisation's sign, as they do in iron.", "r²SCAN puts the magnetic metals Cr, Fe and Co too low in energy beside many of their compounds, so one that has been made can seem unstable, most of all where that element is among its competing phases.", "In our tests r²SCAN made most magnetic metals' net moments too large, a few by over half. A weak moment can be several times too large, and even a large one may not be real."], "caution": "Some of these results are doubtful; see the notes after them.", "structure": {"cell": {"a": 11.836, "c": 6.658}, "sites": [["Fe", "18f", 0.0289, 0.2758, 0.3374], ["Pd", "18f", 0.0087, 0.1396, 0.6644], ["Pd", "18f", 0.0657, 0.5598, 0.6711], ["Zn", "3a", 0, 0, 0]], "relaxed_in": "r²SCAN", "starting_structure": "a calculated one from the Alexandria database"}, "values": {"magnetic_order": "ferromagnetic", "kind_of_order_is_decided_in_this_method": true, "net_moment_μB_per_formula_unit": 22.98, "magnetisation_T": 0.99, "site_moments_μB": {"Fe": 3.37, "Pd1": 0.3, "Pd2": 0.31}, "spin_polarisation_at_fermi_level_percent": -54, "list_of_orders": [{"order": "parallel spins", "energy_meV_per_magnetic_atom": 0}, {"order": "spins opposed in 1/3 of the Fe–Fe pairs at 2.71 Å and 1/3 at 2.84 Å", "energy_meV_per_magnetic_atom": 74}, {"order": "spins opposed in 1/3 of the Fe–Fe pairs at 2.71 Å and none at 2.84 Å", "energy_meV_per_magnetic_atom": 87}, {"order": "spins opposed in 1/6 of the Fe–Fe pairs at 2.71 Å and 1/3 at 2.84 Å", "energy_meV_per_magnetic_atom": 91}, {"order": "spins opposed in all of the Fe–Fe pairs at 2.71 Å and all at 2.84 Å", "energy_meV_per_magnetic_atom": 135}]}, "ground_state": {"method": "r²SCAN", "program": "dft", "energy_above_hull_meV_per_atom": 42}, "notes_on_the_results": {"notes": ["By their coarse meshes of k-points, the list's energies can be several meV off.", "The polarisation is averaged over about 0.1 eV, and is negative since it favours the minority spin.", "This is the lowest state found from 12 collinear starts. The list's distances and energies, per Fe, are from rougher runs with fewer k-points, on the structure relaxed from parallel spins. With the two compared states relaxed and with the full k-points, the best other state lies 52 meV per Fe higher. The list leaves out further states, from +108 up.", "The best other state, which lay at +74 meV per Fe in the rougher runs, has relaxed into a structure that differs from the ground state's by a strain of up to 1.6% and shifts of up to 0.10 Å. A start with parallel spins that is relaxed from there reaches no clearly lower form."]}}